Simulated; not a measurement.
{"formula": "Ba3InS4Cl", "space_group": "I4/mcm", "property": "relaxed structure and ground state", "method": {"name": "BEEF-vdW", "program": "VASP 6.6.1", "in_general": "The crystal is relaxed with density functional theory in VASP, a plane-wave PAW code, using BEEF-vdW, a nonlocal van der Waals functional that was trained on molecules, solids and surfaces, with spin. DFT starts from a learned potential's guess (PET-MAD or PET-OMat) where that lies near the starting structure, and from the starting structure too where the guess goes far. A few collinear magnetic orders are tried wherever a moment survives, and the relaxation keeps the starting symmetry unless such an order lowers it. All this is at 0 K, for perfectly ordered crystals, without zero-point energy, spin–orbit coupling or a Hubbard U. VASP gives the energies, forces and stresses, and our own optimiser moves the atoms and the cell, with the stress corrected for the finite cutoff."}, "values": {"volume_Å3_per_atom": 29.31, "density_g_per_cm3": 4.35, "formation_energy_eV_per_atom": -1.896, "band_gap_eV": 2.94, "least_direct_gap_eV": 2.99, "magnetic_order": "none"}, "structure": {"cell": {"a": 8.497, "c": 14.617}, "sites": [["Ba", "4a", 0, 0, 0.25], ["Ba", "8h", 0.1552, 0.6552, 0], ["In", "4b", 0, 0.5, 0.25], ["S", "16l", 0.1577, 0.6577, 0.3583], ["Cl", "4c", 0, 0, 0]], "relaxed_in": "BEEF-vdW", "starting_structure": "a measured one from the Crystallography Open Database", "before_relaxation": {"space_group": "I4/mcm", "cell": {"a": 8.361, "c": 14.381}, "sites": [["Ba", "4a", 0, 0, 0.25], ["Ba", "8h", 0.1543, 0.6543, 0], ["In", "4b", 0, 0.5, 0.25], ["S", "16l", 0.1579, 0.6579, 0.3578], ["Cl", "4c", 0, 0, 0]]}}, "measured": ["Measured at an unlisted temperature: a = 8.361 Å and c = 14.381 Å (Pan et al., Journal of Solid State Chemistry, 2014; COD 1562238). The relaxed volume is 5.0% larger. In the measured cell, the relaxed fractional coordinates put every atom within 0.02 Å of its measured place."], "notes_on_the_results": {"notes": ["Relaxed Ba₃InS₄Cl: space group I4/mcm, 18 atoms in the primitive cell, 29.31 Å³ per atom, 4.35 g/cm³", "Neighbours: Ba1 has 8 S at 3.57 Å and 2 Cl at 3.65 Å. Ba2 has 6 S (2 at 3.06 and 4 at 3.37 Å) and 2 Cl at 3.21 Å. In has 4 S at 2.47 Å [InS₄ tetrahedron, angles 100 to 114°]. S has 1 In at 2.47 Å and 5 Ba (1 at 3.06, 2 at 3.37 and 2 at 3.57 Å). Cl has 6 Ba (4 at 3.21 and 2 at 3.65 Å). The shortest Ba–Ba distance is 3.73 Å.", "Formation energy: −1.896 eV per atom, from bcc Ba (space group Im-3m), tetragonal In (space group I4/mmm), orthorhombic S₈ (space group Fddd) and Cl₂ molecules.", "Magnetism: no moments survive from a start with parallel spins.", "Band gap (BEEF-vdW): 2.94 eV, indirect, from Γ to the zone-boundary point k = (0, 0, 1). The least direct gap is 2.99 eV, at the zone-boundary point k = (0, 0, 1). Here k is in the reciprocal axes of the conventional cell."]}, "run_times": {"this_calculation": ["VASP, BEEF-vdW single point, 2 runs (18 atoms): 1.7 min (16 k-points, spin-polarised, light settings) and 1.7 min (36 k-points) on 32 vCPUs (AMD EPYC).", "The learned potential PET-OMat, finite-difference Hessian to precondition DFT's relaxation (18 atoms): 13 s on 4 vCPUs (AMD EPYC).", "VASP, BEEF-vdW relaxation (18 atoms, 16 k-points, 3 steps): 2.8 min on 32 vCPUs (AMD EPYC).", "VASP, BEEF-vdW single point with band energies (18 atoms, 16 k-points, bands at 57 k-points): 5.1 min on 32 vCPUs (AMD EPYC).", "Together these used 6.0 vCPU-hours."]}}